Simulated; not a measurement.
{"formula": "Ce2EuSi2S8", "space_group": "Cc", "property": "Mössbauer parameters", "of": {"nucleus": "151Eu"}, "method": {"name": "r²SCAN", "program": "dft", "known_error": "In our tests its isomer shifts missed 26 measured ones by 1.3 mm/s on average, of a range of 14."}, "notes": ["The parameters are for atoms at rest. Velocities are for the γ ray of 21.54 keV. The coupling is eQVzz, for the ground level's tabulated quadrupole moment Q of +903 mb (Stone, IAEA, INDC(NDS)-0833, 2021).", "The isomer shift is against EuF₃, from the density at the nucleus by a straight line that is fitted to the measured shifts of 26 sites. It spreads the shifts of Eu(II) about half as widely again as they are measured. For Eu(III) it has held only in oxides and a fluoride. Beside Cl and Br, r²SCAN left that ion partly divalent, and its shift 4 mm/s too low. We haven't compared this nucleus's calculated couplings with measured ones.", "Spin–orbit coupling is left out, which can move the gradients at and beside Ce and Eu. In our tests it moved some heavy elements' by next to nothing, and Bi's in Bi₂Se₃ by over half.", "The gradients are those of the magnetic state, whose order, uneven filling of the orbitals or slight distortion can give a site a gradient or an asymmetry that the structure's symmetry forbids.", "The remaining notes are on the crystal's structure and ground state.", "r²SCAN leaves the 4f electron of trivalent Ce at the Fermi level, which can make an insulator a metal. A partly filled 4f shell has several states in r²SCAN, and a calculation can end in one that is up to 0.1 eV per atom above the lowest. r²SCAN can make the volume of a compound of divalent Eu 5% too small.", "r²SCAN puts europium's filled 4f states too high, so the real gap may be much wider than r²SCAN's.", "r²SCAN can choose the wrong magnetic order, or give one to a crystal that really has none."], "structure": {"cell": {"a": 15.604, "b": 9.088, "c": 10.298, "beta": 119.71}, "sites": [["Ce", "4a", 0, 0.0628, 0], ["Ce", "4a", 0.1561, 0.4056, 0.5034], ["Eu", "4a", 0.3368, 0.0834, 0.0082], ["Si", "4a", 0.0897, 0.2556, 0.7754], ["Si", "4a", 0.4099, 0.2567, 0.7319], ["S", "4a", 0.0549, 0.1585, 0.3091], ["S", "4a", 0.0866, 0.4757, 0.7043], ["S", "4a", 0.1639, 0.1251, 0.6904], ["S", "4a", 0.1648, 0.2532, 0.014], ["S", "4a", 0.3312, 0.2581, 0.4933], ["S", "4a", 0.3324, 0.3955, 0.8039], ["S", "4a", 0.425, 0.0437, 0.8206], ["S", "4a", 0.4466, 0.331, 0.1941]], "relaxed_in": "r²SCAN", "starting_structure": "a guess, made by putting other elements into another crystal's structure, and relaxing or resizing it with learned potentials"}, "values": {"sites": {"Eu": {"isomer_shift_mm_per_s": -12.5, "quadrupole_coupling_mm_per_s": -12.26, "Vzz_1e21_V_per_m2": -9.75, "asymmetry": 0.45, "Vzz_axis": "at 39° to its shortest bond (to S)"}}}, "ground_state": {"method": "r²SCAN", "program": "dft", "energy_above_hull_meV_per_atom": 0, "magnetic_order": "ferromagnetic"}, "notes_on_the_results": {"notes": ["No hyperfine field is given, since in our tests at Eu and Gd its contact part was 3 to 8 times the whole measured field."]}, "run_times": {"this_property": ["r²SCAN single point with electric field gradients (26 atoms, 144 k-points, spin-polarised): 22 min on 32 vCPUs (Intel Xeon)."]}}